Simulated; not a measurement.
{"fragment": "SiHBr", "formula": "SiHBr", "face": "C54-TiSi₂(131)", "about": "Part of a network of reactions for the thermal atomic layer deposition of TiSi2 on itself. The slab was cut from the crystal at rev-vdW-DF2's lattice (a = 4.805, b = 8.267, c = 8.541 Å), and is 7.5 Å thick, with its lowest 50% of atoms held and Si and Ti outermost. In rev-vdW-DF2 its surface energy is 10% above that of the lowest face that was tried, (111), at chemical potentials midway between those of the film's equilibria with its two neighbouring solids. In rev-vdW-DF2's tests of this slab with Cl, CO and an adatom, a finer k-mesh than the energies' moved an energy of adsorption by up to 0.01 eV (0.8%), a wider cell (where the site was the same) by 0.008 eV (0.5%), and more held layers by 0.01 eV (0.7%), where the percentages are of those energies' mean size. By rev-vdW-DF2's static energies this ending would take up more Si even at the film's Si-poor limit, so a lone fragment here binds to a face that would probably be partly covered. The film is taken to be this form of the crystal, though it may grow in another, or be amorphous.", "method": "Plane-wave PAW DFT. rev-vdW-DF2 made the structures and vibrations, from starts that learned potentials proposed, and r²SCAN+rVV10, optB88-vdW and RPBE are single points on those structures. optB88-vdW is close kin to rev-vdW-DF2, so their agreement shows little, and RPBE has no dispersion, so it binds large fragments too weakly. A star marks what is adsorbed. Each fragment is alone in its cell on a clean face, where a film that grows is crowded and rough. Energies are electronic, with no zero-point energy unless they say so. The slab is Ti24Si48, with its lowest 36 atoms held, in a cell of 1.11 nm² by 22.5 Å, with a dipole correction. Its k-mesh is 2×2 shifted for structures and 3×3 shifted for energies, which are extrapolated from a Gaussian smearing of 0.2 eV. Each energy had a search for lower electronic states. rev-vdW-DF2's also tested for a magnet, and the other methods have spin only where it found one. Free molecules and solids were relaxed in rev-vdW-DF2 too, in cells and meshes of their own, and each method has one cutoff for them and the slab. Atoms count as bonded within 1.22 times the sum of their covalent radii plus 0.1 Å, and hollows of different stacking aren't told apart. Wavenumbers are with the slab held still, so by the reduced mass the stretch of a bond to one of its atoms is too low, by up to about half where that atom is much the lighter.", "search": "The learned potential PET-MAD relaxed 40 starts, which were made by docking it at random sites. It then tried 16 changes to the lowest. Another learned potential relaxed 96 more starts. DFT relaxed 2 of the proposed structures.", "known_errors": ["Against 9 binding energies of H, O and small molecules on Ru, Rh and Ir, derived from measurements, the mean absolute error was 0.33 eV (29% of the mean size) in rev-vdW-DF2, 0.49 (43%) in r²SCAN+rVV10, 0.33 (29%) in optB88-vdW and 0.29 (25%) in RPBE. In rev-vdW-DF2, all of them were too strong. RPBE's error is mostly that of NH₃ and two alkanes, which it binds too weakly or not at all. In rev-vdW-DF2, 7 differences between them of over 0.2 eV (0.61 on average) were 25% off, and 100% had the right sign. So rev-vdW-DF2 missed our pass mark (0.2 eV and 25%, with differences under 50% off and 85% right in sign). Trends between faces are barely tested. No measured case had a halogen, a precursor or a large ligand, or was on Mo or a compound.", "A random 75 early fragments were searched again, about three times as hard and from another seed. In rev-vdW-DF2 that found a state over 0.1 eV lower (3% of a mean formation energy) in 6 of them, by at most 0.8 eV. The larger ones among them had had about 50 to 65 starts on PET-MAD, where later ones have 112."], "first_starts_that_became_something_else_on_PET-MAD": {"SiH* + Br*": 16}, "formation_energy_eV": {"reaction": "SiH4(g) + HBr(g) → SiHBr* + 2 H2(g)", "rev-vdW-DF2": -2.49, "r²SCAN+rVV10": -2.64, "optB88-vdW": -2.4, "RPBE": -1.75, "range": "0.89 eV, 38% of their mean size (0.24 eV without RPBE)", "signs": "agree"}, "in_rev-vdW-DF2": {"bonded": "Si to 3 Si and 2 Ti; H to 1 Ti; Br to 1 Ti", "bonds_to_the_slab_Å": {"Si1–Si(s)": [2.33, 2.34, 2.6], "Si1–Ti(s)": [2.62, 2.79], "H2–Ti(s)": [2.05], "Br3–Ti(s)": [2.73]}, "own_bonds_Å": {"Si1–H2": 1.62, "Si1–Br3": 2.41}, "bader_charge_e": -0.6, "bader_charges_e": {"Si1": 0.61, "H2": -0.63, "Br3": -0.59}, "work_function_eV": {"clean": 4.38, "with_it": 4.52}, "d_band_centre_of_the_bonded_atoms_when_clean_eV": 0.95, "largest_move_of_a_slab_atom_Å": 0.23, "wavenumbers_cm-1": "48 60 130 248 296 358 558 929 1498", "structure_Å": "Si1 0.00 0.00 0.99; H2 1.40 0.21 1.76; Br3 -0.89 -1.52 2.63; Si(s) 0.91 -1.25 -0.78; Si(s) -2.04 0.05 -0.61; Si(s) -0.32 2.07 -0.04; Ti(s) 2.31 0.79 0.02; Ti(s) -1.28 -2.29 0.03"}, "doubts": ["Some of these results are doubtful; see the notes after them."], "notes_on_the_results": {"doubts": ["In DFT 1 of its 2 starts didn't stay whole, and the lowest of those became SiH* + Br*, so this minimum may be a high and short-lived one, whose energy is no guide to how strongly the face binds it."]}, "run_times": ["a search for a fragment's poses with the learned potential PET-MAD (75 atoms): 266 s on 16 vCPUs (Intel Xeon).", "relaxations with a learned potential, and not DFT (75 atoms): 12 s on one shared H100.", "rev-vdW-DF2 relaxation of a slab, 3 runs (72 to 75 atoms): 31 to 131 s each on 16 vCPUs (AMD EPYC, Intel Xeon).", "rev-vdW-DF2 single point on a slab, with a search for lower electronic states, 3 runs (72 to 75 atoms): 17 to 186 s each on 16 vCPUs (AMD EPYC, Intel Xeon).", "r²SCAN+rVV10 single point on a slab, with a search for lower electronic states, 2 runs (72 to 75 atoms): 97 to 107 s each on 16 vCPUs (AMD EPYC, Intel Xeon).", "optB88-vdW single point on a slab, with a search for lower electronic states, 2 runs (72 to 75 atoms): 41 to 45 s each on 16 vCPUs (AMD EPYC).", "RPBE single point on a slab, with a search for lower electronic states, 2 runs (72 to 75 atoms): 38 to 65 s each on 16 vCPUs (Intel Xeon).", "rev-vdW-DF2 force constants of an adsorbate by finite differences in the DFT code (75 atoms): 155 s on 16 vCPUs (AMD EPYC)."]}